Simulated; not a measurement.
{"formula": "CeNiSn2", "space_group": "Cmcm", "property": "orbital make-up of the electronic states", "method": {"name": "r²SCAN, with Löwdin's projections of the states", "program": "our DFT code", "known_error": "In our tests on 61 crystals, our DFT code and VASP agreed within 0.05 eV on a centre and 1 point on a share nine times in ten, but another choice of orbitals often changes a share by 10 to 60% of itself, and typically moves a centre by 0.1 eV, or by 0.3 for an early metal's d and 0.7 for a metal's p."}, "notes": ["Our DFT code projects the states on free atoms' orbitals, made orthogonal by Löwdin's method, and our own script averages over energy, so counts and shares are approximate.", "A shell's centre is the mean energy of the middle 80% of its filled states, over all its element's atoms, and its marks are the means around their 10% and 90% points. Its count includes its share of the bonds, so a formally empty shell has one too.", "Energies are from the Fermi level, and states are counted down to −12 eV, or −17 for Ce 5d, Sn 5s and Sn 5p. A shell may have gaps between its marks, so its centre is a mean and needn't be a level. Weight in a distant band can pull a mark far out, and the centre too.", "Densities of states are of both spins, and are converged to about 5%, except beside narrow peaks and in dips. Those at the Fermi level are averaged over about 0.1 eV, so beside a steep edge they take in its tail.", "The rest of the states lies in shells that aren't named, such as most elements' outer s, or in no orbital, as between the atoms. Most metals' empty p shells aren't projected on, so their neighbours' counts and shares take in part of that weight.", "The d shell of Ce is wide enough to take in part of the neighbours' states, so its weight in the filled states and at the Fermi level can be too high.", "These states are calculated without spin–orbit coupling, which would split Ce 4f and Sn 5p.", "The remaining notes are on the crystal's structure and ground state.", "r²SCAN leaves the 4f electron of trivalent Ce at the Fermi level, which can make an insulator a metal. A partly filled 4f shell has several states in r²SCAN, and a calculation can end in one that is up to 0.1 eV per atom above the lowest.", "r²SCAN can give a metal moments that are too large, or that the real one lacks, and can choose the wrong order."], "caution": "The crystal's structure or ground state is in some doubt; see the notes after the results.", "structure": {"cell": {"a": 4.49, "b": 18.172, "c": 4.533}, "sites": [["Ce", "4c", 0, 0.1108, 0.25], ["Ni", "4c", 0, 0.3179, 0.25], ["Sn", "4c", 0, 0.4534, 0.25], ["Sn", "4c", 0, 0.7493, 0.25]], "relaxed_in": "r²SCAN", "starting_structure": "a calculated one from the Materials Project"}, "values": {"filled_shells": {"Ce 5d": {"electrons_per_atom": 2.2, "centre_eV": -2.34, "lower_mark_eV": -7.2, "upper_mark_eV": -0.4}, "Ce 4f": {"electrons_per_atom": 1.2, "centre_eV": -0.48, "lower_mark_eV": -1.4, "upper_mark_eV": -0.2}, "Ni 3d": {"electrons_per_atom": 8.9, "centre_eV": -1.99, "lower_mark_eV": -3.1, "upper_mark_eV": -1.1}, "Sn 5s": {"electrons_per_atom": 1.4, "centre_eV": -7.83, "lower_mark_eV": -9.8, "upper_mark_eV": -3.9}, "Sn 5p": {"electrons_per_atom": 2.8, "centre_eV": -2.97, "lower_mark_eV": -6.6, "upper_mark_eV": -0.9}}, "states_at_the_fermi_level_per_eV_per_atom": 0.55, "mean_states_per_eV_per_atom_in_ranges_from_the_fermi_level": {"−1.5 to 0 eV": 0.87, "−0.3 to 0 eV": 0.58, "0 to 0.3 eV": 0.51, "0 to 1.5 eV": 1.84}, "shares_at_the_fermi_level_percent": {"Ce 5d": 26, "Ce 4f": 23, "Ni 3d": 22, "Sn 5p": 22, "Sn 5s": 3, "the rest": 4}, "states_at_the_fermi_level_per_eV_per_atom_of_its_element": {"Ce 5d": 0.58, "Ce 4f": 0.5, "Ni 3d": 0.49, "Sn 5s": 0.031, "Sn 5p": 0.24}}, "ground_state": {"method": "r²SCAN", "program": "our DFT code", "energy_above_hull_meV_per_atom": 0, "magnetic_order": "antiferromagnetic", "kind_of_order_is_decided_in_this_method": false}, "notes_on_the_results": {"notes": ["Within 1.5 eV of the Fermi level the density of states, per eV and atom and averaged over about 0.1 eV, is highest (5.02) at +1.40 eV. Within 1.5 eV of the Fermi level it is lowest (0.49) at +0.20 eV.", "The remaining notes are on the crystal's structure and ground state.", "The magnetic order is undecided, since the states that were compared may fill their orbitals differently.", "A further run with spin–orbit coupling ended with markedly other moments than the ground state's, which may or may not be the coupling's doing."]}, "run_times": {"this_property": ["Our DFT code, r²SCAN single point with density of states (16 atoms, 144 k-points, 968-point k-mesh for the density of states, spin-polarised): 7.2 min on 16 vCPUs (AMD EPYC)."]}}